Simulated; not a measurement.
{"material": "Pb(001) on MgO(001) (rock salt structure)", "family": "metal films on oxides and halides", "design": {"metal": "Pb(001)", "substrate": "MgO(001)"}, "interface": "Pb(001) on MgO(001) (rock salt structure)", "metal_structure": "fcc", "model": "A clean film on a clean face, at 0 K. It is strained to a common cell with at least six of its atoms to a layer, and never to a smaller one or a multiple of that, even where the two lattices match, so it usually meets the face at many different sites. The work of adhesion is the work to part them, or twice the metal's surface energy if that is less. The contact angle follows from it by the Young–Dupré equation.", "method": "r²SCAN+rVV10 with PAW, in the DFT code. The learned potential PET-MAD searched for the face's reconstruction and the film's placing, and DFT relaxed the lowest that it found, with the ceramic's lower half held and the film's outer layers rigid. There is no dipole correction. Each material's crystal, the ceramic's surface energy and the metal's were calculated once beforehand, and aren't among this design's timed runs. The crystals are from the DFT code, and a surface energy whose method isn't given above is from the DFT code.", "check_against_measurements": {"summary": "The work of adhesion was compared with published wetting, mostly read at second hand (Harding 1970, Ogino 1973, Li 1992, Gladkikh 2015, and others). Nearly all is of liquid drops, whose works were divided by 0.78, the median ratio of the liquids' measured tensions to the calculated surface energies. On 46 pairs, changes were 0.73 J/m² off, against 0.84 for predicting none, but changes of substrate alone were no better than predicting none, and Fe, Co and Ni on silica came out about 1 J/m² too low. So the least change is supported only for a change of metal. A single contact angle, fitted to all pairs, does better, at 0.60. Pairs that reacted in the laboratory were left out, though some are allowed here, such as Ti on MgO. The angle was not scored, and the height and the barrier are unchecked. Three pairs that were found later, on Y₂O₃ and BaTiO₃, were missed by 0.4 to 0.6 J/m², and leave those figures nearly as they are. Only 16 of the listed crystals were compared, so the rest are unchecked, as are films of Sb, Bi and compounds.", "properties": {"work of adhesion": {"bar": "missed, with an error in a change of 0.73 J/m² where at most 0.45 was allowed, and 73% of signs right where 80% were needed", "least_change_taken_as_resolved": "0.8 J/m²"}}, "failed": {"a work of adhesion's change between two substrates": "an error in a change of 0.68 J/m², against a bar of 0.45 and 0.60 for predicting no change"}}, "work_of_adhesion_J_per_m2": 0.37, "work_to_part_J_per_m2": 0.37, "work_to_part_before_sides_relax_J_per_m2": 0.38, "work_to_part_by_PET_MAD_J_per_m2": 0.14, "given_back_as_sides_relax_J_per_m2": {"film": 0.0, "ceramic": 0.0}, "contact_angle_degrees": 102, "metal_surface_energy_J_per_m2": 0.47, "ceramic_surface_energy_mean_of_both_faces_J_per_m2": 1.26, "first_layer_above_highest_ceramic_atom_angstrom": 3.28, "first_layer_to_nearest_ceramic_atom": {"Pb–O": {"least_angstrom": 3.2, "mean_angstrom": 3.48, "film_atoms": 9, "film_atoms_near_the_least": 5, "near_means_within_angstrom": 0.35}, "Pb–Mg": {"least_angstrom": 3.43, "mean_angstrom": 3.58, "film_atoms": 9, "film_atoms_near_the_least": 8, "near_means_within_angstrom": 0.35}}, "in_the_top_angstrom_of_a_cell_of_the_bare_face": "1 O and 1 Mg", "area_angstrom2": 114.4, "film_principal_strains": [0.0178, 0.0178], "angle_as_laid_between_film_shortest_in_plane_bond_and_face_shortest_repeat_degrees": 33.7, "k_mesh": [3, 3, 1], "electron_barrier_with_HSE06_edges_eV": 3.91, "ceramic_HSE06_gap_on_its_mesh_eV": 6.61, "barrier_range_over_the_middle_atoms_eV": 0.09, "barrier_definition": "The bulk's HSE06 conduction edge, lined up on the electrostatic potential at the slab's middle atoms, less the slab's r²SCAN+rVV10 Fermi level. The range is the span of those atoms' line-ups. That span is between single sites of a thin, relaxed slab, and isn't the mean's error. In 173 test designs the innermost atoms alone moved the mean by at most about 0.25 eV.", "structure_relaxed_by_PET_MAD": {"cell_angstrom": [[-5.933, 8.899, 0.0], [-8.899, -5.933, 0.0], [0.0, 0.0, 28.417]], "elements": ["O", "O", "O", "O", "O", "O", "O", "O", "O", "O", "O", "O", "O", "Mg", "Mg", "Mg", "Mg", "Mg", "Mg", "Mg", "Mg", "Mg", "Mg", "Mg", "Mg", "Mg", "O", "O", "O", "O", "O", "O", "O", "O", "O", "O", "O", "O", "O", "Mg", "Mg", "Mg", "Mg", "Mg", "Mg", "Mg", "Mg", "Mg", "Mg", "Mg", "Mg", "Mg", "O", "O", "O", "O", "O", "O", "O", "O", "O", "O", "O", "O", "O", "Mg", "Mg", "Mg", "Mg", "Mg", "Mg", "Mg", "Mg", "Mg", "Mg", "Mg", "Mg", "Mg", "O", "O", "O", "O", "O", "O", "O", "O", "O", "O", "O", "O", "O", "Mg", "Mg", "Mg", "Mg", "Mg", "Mg", "Mg", "Mg", "Mg", "Mg", "Mg", "Mg", "Mg", "Pb", "Pb", "Pb", "Pb", "Pb", "Pb", "Pb", "Pb", "Pb", "Pb", "Pb", "Pb", "Pb", "Pb", "Pb", "Pb", "Pb", "Pb", "Pb", "Pb", "Pb", "Pb", "Pb", "Pb", "Pb", "Pb", "Pb", "Pb", "Pb", "Pb", "Pb", "Pb", "Pb", "Pb", "Pb", "Pb"], "positions_angstrom": [[-10.383, 1.483, 5.5], [-10.383, 4.45, 5.5], [-7.416, -1.483, 5.5], [-7.416, 1.483, 5.5], [-7.416, 4.45, 5.5], [-7.416, 7.416, 5.5], [-4.45, -1.483, 5.5], [-4.45, 1.483, 5.5], [-4.45, 4.45, 5.5], [-13.349, 1.483, 5.5], [-1.483, 1.483, 5.5], [-10.383, -1.483, 5.5], [-7.416, -4.45, 5.5], [-11.866, -0.0, 5.54], [-11.866, 2.966, 5.54], [-8.899, -2.967, 5.54], [-8.899, -0.0, 5.54], [-8.899, 2.966, 5.54], [-8.899, 5.933, 5.54], [-5.933, -2.967, 5.54], [-5.933, -0.0, 5.54], [-5.933, 2.966, 5.54], [-5.933, 5.933, 5.54], [-2.966, -0.0, 5.54], [-2.966, 2.966, 5.54], [0.0, -0.0, 5.54], [-11.866, 0.0, 7.622], [-11.866, 2.966, 7.622], [-8.899, -2.966, 7.622], [-8.899, 0.0, 7.622], [-8.899, 2.966, 7.622], [-8.899, 5.933, 7.622], [-5.933, -2.966, 7.622], [-5.933, 0.0, 7.622], [-5.933, 2.966, 7.622], [-5.933, 5.933, 7.622], [-2.966, 0.0, 7.622], [-2.966, 2.966, 7.622], [0.0, 0.0, 7.622], [-10.383, 1.483, 7.622], [-10.383, 4.45, 7.622], [-7.416, -1.483, 7.622], [-7.416, 1.483, 7.622], [-7.416, 4.45, 7.622], [-7.416, 7.416, 7.622], [-4.45, -1.483, 7.622], [-4.45, 1.483, 7.622], [-4.45, 4.45, 7.622], [-13.349, 1.483, 7.622], [-1.483, 1.483, 7.622], [-10.383, -1.483, 7.622], [-7.416, -4.45, 7.622], [-10.381, 1.484, 9.72], [-10.381, 4.45, 9.72], [-7.414, -1.483, 9.719], [-7.416, 1.484, 9.72], [-7.415, 4.449, 9.72], [-7.415, 7.416, 9.721], [-4.449, -1.483, 9.719], [-4.448, 1.484, 9.721], [-4.449, 4.451, 9.719], [-13.348, 1.483, 9.719], [-1.482, 1.484, 9.718], [-10.381, -1.483, 9.721], [-7.415, -4.45, 9.721], [-11.864, -0.0, 9.729], [-11.866, 2.967, 9.729], [-8.898, -2.966, 9.729], [-8.899, -0.0, 9.729], [-8.898, 2.967, 9.728], [-8.898, 5.934, 9.729], [-5.933, -2.967, 9.729], [-5.932, 0.001, 9.729], [-5.931, 2.966, 9.729], [-5.933, 5.934, 9.729], [-2.966, 0.001, 9.729], [-2.966, 2.967, 9.729], [0.001, 0.0, 9.729], [-11.864, 0.0, 11.834], [-11.862, 2.967, 11.83], [-8.896, -2.967, 11.832], [-8.897, 0.001, 11.829], [-8.897, 2.967, 11.841], [-8.897, 5.933, 11.829], [-5.931, -2.965, 11.834], [-5.93, -0.0, 11.835], [-5.931, 2.967, 11.829], [-5.93, 5.934, 11.834], [-2.965, 0.002, 11.832], [-2.963, 2.968, 11.832], [0.002, -0.001, 11.831], [-10.382, 1.483, 11.827], [-10.38, 4.451, 11.826], [-7.415, -1.484, 11.825], [-7.414, 1.481, 11.827], [-7.412, 4.45, 11.827], [-7.414, 7.417, 11.839], [-4.446, -1.483, 11.825], [-4.447, 1.484, 11.839], [-4.447, 4.448, 11.826], [-13.347, 1.484, 11.825], [-1.481, 1.483, 11.822], [-10.38, -1.484, 11.838], [-7.414, -4.45, 11.839], [-12.8, 8.935, 15.46], [-9.856, 10.914, 15.474], [-15.748, 6.942, 15.475], [-10.843, 5.918, 15.462], [-7.898, 7.907, 15.473], [-13.787, 3.938, 15.475], [-14.79, 11.872, 15.429], [-11.851, 13.859, 15.46], [-17.733, 9.887, 15.461], [-15.272, 9.407, 17.735], [-12.319, 11.388, 17.735], [-9.347, 13.361, 17.716], [-13.298, 6.436, 17.717], [-10.341, 8.414, 17.718], [-7.37, 10.389, 17.695], [-11.319, 3.46, 17.733], [-8.367, 5.44, 17.733], [-5.394, 7.418, 17.713], [-12.812, 8.918, 20.44], [-9.845, 10.896, 20.44], [-15.778, 6.94, 20.44], [-10.834, 5.952, 20.44], [-7.868, 7.929, 20.44], [-13.801, 3.974, 20.44], [-14.79, 11.885, 20.44], [-11.823, 13.862, 20.44], [-17.756, 9.907, 20.44], [-15.284, 9.413, 22.917], [-12.317, 11.39, 22.917], [-9.351, 13.368, 22.917], [-13.306, 6.446, 22.917], [-10.34, 8.424, 22.917], [-7.373, 10.401, 22.917], [-11.329, 3.48, 22.917], [-8.362, 5.457, 22.917], [-5.396, 7.435, 22.917]]}, "structure_relaxed_by_DFT": {"cell_angstrom": [[-5.933, 8.899, 0.0], [-8.899, -5.933, 0.0], [0.0, 0.0, 28.417]], "elements": ["O", "O", "O", "O", "O", "O", "O", "O", "O", "O", "O", "O", "O", "Mg", "Mg", "Mg", "Mg", "Mg", "Mg", "Mg", "Mg", "Mg", "Mg", "Mg", "Mg", "Mg", "O", "O", "O", "O", "O", "O", "O", "O", "O", "O", "O", "O", "O", "Mg", "Mg", "Mg", "Mg", "Mg", "Mg", "Mg", "Mg", "Mg", "Mg", "Mg", "Mg", "Mg", "O", "O", "O", "O", "O", "O", "O", "O", "O", "O", "O", "O", "O", "Mg", "Mg", "Mg", "Mg", "Mg", "Mg", "Mg", "Mg", "Mg", "Mg", "Mg", "Mg", "Mg", "O", "O", "O", "O", "O", "O", "O", "O", "O", "O", "O", "O", "O", "Mg", "Mg", "Mg", "Mg", "Mg", "Mg", "Mg", "Mg", "Mg", "Mg", "Mg", "Mg", "Mg", "Pb", "Pb", "Pb", "Pb", "Pb", "Pb", "Pb", "Pb", "Pb", "Pb", "Pb", "Pb", "Pb", "Pb", "Pb", "Pb", "Pb", "Pb", "Pb", "Pb", "Pb", "Pb", "Pb", "Pb", "Pb", "Pb", "Pb", "Pb", "Pb", "Pb", "Pb", "Pb", "Pb", "Pb", "Pb", "Pb"], "positions_angstrom": [[-10.383, 1.483, 5.5], [-10.383, 4.45, 5.5], [-7.416, -1.483, 5.5], [-7.416, 1.483, 5.5], [-7.416, 4.45, 5.5], [-7.416, 7.416, 5.5], [-4.45, -1.483, 5.5], [-4.45, 1.483, 5.5], [-4.45, 4.45, 5.5], [-13.349, 1.483, 5.5], [-1.483, 1.483, 5.5], [-10.383, -1.483, 5.5], [-7.416, -4.45, 5.5], [-11.866, -0.0, 5.54], [-11.866, 2.966, 5.54], [-8.899, -2.967, 5.54], [-8.899, -0.0, 5.54], [-8.899, 2.966, 5.54], [-8.899, 5.933, 5.54], [-5.933, -2.967, 5.54], [-5.933, -0.0, 5.54], [-5.933, 2.966, 5.54], [-5.933, 5.933, 5.54], [-2.966, -0.0, 5.54], [-2.966, 2.966, 5.54], [0.0, -0.0, 5.54], [-11.866, 0.0, 7.622], [-11.866, 2.966, 7.622], [-8.899, -2.966, 7.622], [-8.899, 0.0, 7.622], [-8.899, 2.966, 7.622], [-8.899, 5.933, 7.622], [-5.933, -2.966, 7.622], [-5.933, 0.0, 7.622], [-5.933, 2.966, 7.622], [-5.933, 5.933, 7.622], [-2.966, 0.0, 7.622], [-2.966, 2.966, 7.622], [0.0, 0.0, 7.622], [-10.383, 1.483, 7.622], [-10.383, 4.45, 7.622], [-7.416, -1.483, 7.622], [-7.416, 1.483, 7.622], [-7.416, 4.45, 7.622], [-7.416, 7.416, 7.622], [-4.45, -1.483, 7.622], [-4.45, 1.483, 7.622], [-4.45, 4.45, 7.622], [-13.349, 1.483, 7.622], [-1.483, 1.483, 7.622], [-10.383, -1.483, 7.622], [-7.416, -4.45, 7.622], [-10.381, 1.484, 9.72], [-10.381, 4.448, 9.72], [-7.415, -1.483, 9.72], [-7.417, 1.484, 9.72], [-7.417, 4.449, 9.72], [-7.415, 7.415, 9.72], [-4.45, -1.483, 9.72], [-4.451, 1.482, 9.72], [-4.449, 4.45, 9.72], [-13.349, 1.482, 9.72], [-1.483, 1.483, 9.719], [-10.384, -1.482, 9.72], [-7.415, -4.448, 9.72], [-11.867, 0.0, 9.722], [-11.866, 2.966, 9.723], [-8.9, -2.967, 9.723], [-8.899, -0.001, 9.723], [-8.899, 2.967, 9.72], [-8.9, 5.934, 9.723], [-5.933, -2.966, 9.722], [-5.933, -0.001, 9.722], [-5.932, 2.967, 9.723], [-5.932, 5.933, 9.722], [-2.966, 0.0, 9.723], [-2.966, 2.966, 9.723], [-0.0, 0.001, 9.723], [-11.868, 0.001, 11.842], [-11.863, 2.966, 11.832], [-8.899, -2.967, 11.837], [-8.899, 0.003, 11.832], [-8.899, 2.967, 11.856], [-8.9, 5.93, 11.832], [-5.932, -2.964, 11.842], [-5.934, -0.002, 11.843], [-5.935, 2.967, 11.832], [-5.93, 5.932, 11.842], [-2.966, 0.001, 11.836], [-2.966, 2.966, 11.837], [-0.0, -0.0, 11.836], [-10.384, 1.48, 11.806], [-10.386, 4.451, 11.806], [-7.421, -1.486, 11.808], [-7.413, 1.482, 11.806], [-7.414, 4.453, 11.806], [-7.416, 7.415, 11.809], [-4.444, -1.481, 11.808], [-4.451, 1.483, 11.809], [-4.447, 4.445, 11.808], [-13.351, 1.488, 11.809], [-1.483, 1.483, 11.811], [-10.383, -1.481, 11.809], [-7.414, -4.449, 11.809], [-12.78, 8.969, 15.121], [-9.866, 10.967, 15.163], [-15.703, 6.958, 15.164], [-10.859, 5.893, 15.128], [-7.94, 7.904, 15.167], [-13.778, 3.897, 15.169], [-14.792, 11.873, 15.06], [-11.88, 13.881, 15.124], [-17.709, 9.867, 15.128], [-15.262, 9.418, 17.389], [-12.329, 11.405, 17.39], [-9.344, 13.377, 17.366], [-13.288, 6.435, 17.363], [-10.356, 8.426, 17.364], [-7.372, 10.397, 17.333], [-11.317, 3.451, 17.388], [-8.383, 5.44, 17.388], [-5.404, 7.412, 17.363], [-12.811, 8.913, 19.952], [-9.845, 10.89, 19.952], [-15.778, 6.935, 19.952], [-10.834, 5.946, 19.952], [-7.867, 7.924, 19.952], [-13.8, 3.969, 19.952], [-14.789, 11.879, 19.952], [-11.822, 13.857, 19.952], [-17.755, 9.902, 19.952], [-15.283, 9.407, 22.429], [-12.317, 11.385, 22.429], [-9.35, 13.362, 22.429], [-13.306, 6.441, 22.429], [-10.339, 8.418, 22.429], [-7.373, 10.396, 22.429], [-11.328, 3.474, 22.429], [-8.362, 5.452, 22.429], [-5.395, 7.429, 22.429]]}, "run_times": ["search of a film's placings with PET-MAD (140 atoms): 66 s on 16 vCPUs (AMD EPYC).", "r²SCAN+rVV10 relaxation of a slab, 5 runs (36 to 140 atoms): 58 to 592 s each on 16 vCPUs (AMD EPYC).", "r²SCAN+rVV10 relaxation of a joined cell (140 atoms): 226 s on 16 vCPUs (AMD EPYC).", "r²SCAN+rVV10 relaxation of a bare slab, 2 runs (104 atoms): 89 to 117 s each on 16 vCPUs (AMD EPYC).", "r²SCAN+rVV10 relaxation of a bare film in the DFT code, 2 runs (36 atoms): 42 to 73 s each on 16 vCPUs (AMD EPYC).", "r²SCAN+rVV10 single point of a crystal (2 atoms): 12 s on 16 vCPUs (Intel Xeon).", "HSE06 single point of a crystal (2 atoms): 19 s on 16 vCPUs (Intel Xeon).", "r²SCAN+rVV10 single point of a joined cell (140 atoms): 78 s on 16 vCPUs (AMD EPYC)."]}